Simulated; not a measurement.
{"formula": "SrNi4O8", "space_group": "R-3m", "property": "a calculation that gave no result", "of": {"calculation": "the electrons' response", "settings": {"functional": "hse06"}}, "method": {"name": "the electrons' response in HSE06, for the crystal as relaxed in r²SCAN+U (U = 2.4 eV on Ni)", "program": "dft"}, "notes": ["The remaining notes are on the crystal's structure and ground state.", "In our tests on oxides of divalent Mn or Ni, the gap in r²SCAN with a U was mostly too narrow, by up to 1.8 eV.", "r²SCAN+U can choose the wrong magnetic order, or give one to a crystal that really has none."], "caution": "The crystal's structure or ground state is in some doubt; see the notes after the results.", "structure": {"cell": {"a": 5.667, "c": 17.921}, "sites": [["Sr", "3a", 0, 0, 0], ["Ni", "3b", 0, 0, 0.5], ["Ni", "9d", 0.5, 0, 0.5], ["O", "6c", 0, 0, 0.2199], ["O", "18h", 0.1562, 0.8438, 0.1114]], "relaxed_in": "r²SCAN+U (U = 2.4 eV on Ni)", "starting_structure": "a calculated one from the Materials Project"}, "ground_state": {"method": "r²SCAN+U", "program": "dft", "energy_above_hull_meV_per_atom": 30, "magnetic_order": "antiferromagnetic"}, "notes_on_the_results": {"notes": ["It was stopped before it finished.", "The remaining notes are on the crystal's structure and ground state.", "Learned potentials relaxed some other structures of this formula and put them higher, and DFT didn't calculate them, so one may still be lower."]}, "run_times": {"this_calculation": ["HSE06 single point (26 atoms, 30 k-points, spin-polarised): 6.8 min on 16 vCPUs (AMD EPYC).", "HSE06 DFPT permittivity and Born charges with their ground state, unfinished (26 atoms, 30 k-points, spin-polarised): 9.4 h on 16 vCPUs (AMD EPYC).", "Together these used 152 vCPU-hours."]}}